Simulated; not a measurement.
{"formula": "CrH", "space_group": "P6_3/mmc", "property": "relaxed structure and ground state", "method": {"name": "B3LYP", "program": "dft", "in_general": "The crystal is relaxed with density functional theory in a plane-wave PAW code, using B3LYP, a hybrid functional that was fitted to molecules, with a fifth of exact exchange, with spin. DFT starts from a learned potential's guess (PET-MAD or PET-OMat) where that lies near the starting structure, and from the starting structure too where the guess goes far. A few collinear magnetic orders are tried wherever a moment survives, and the relaxation keeps the starting symmetry unless such an order lowers it. All this is at 0 K, for perfectly ordered crystals, without zero-point energy, spin–orbit coupling, a Hubbard U or long-range dispersion forces. Here r²SCAN relaxes each crystal first and searches its magnetic orders. B3LYP then relaxes it again on a coarser k-mesh, and its energy is corrected to the usual mesh by the change that r²SCAN shows between the two. In HSE06, where we tested it, that leaves an error of about 2 meV per atom in an insulator, and up to 20 in a metal. Where both functionals give a crystal no moments and a gap of over 0.15 eV, and r²SCAN shows that the coarser mesh displaces its structure, that is corrected in the same way."}, "notes": ["B3LYP began from r²SCAN's result, and ran on a coarser k-mesh. Its energy is corrected to the usual mesh by the change that r²SCAN shows between the two, which in a metal leaves it uncertain by 5 to 20 meV per atom."], "structure": {"cell": {"a": 2.95, "c": 4.755}, "sites": [["Cr", "2c", "1/3", "2/3", 0.25], ["H", "2a", 0, 0, 0]], "relaxed_in": "B3LYP", "starting_structure": "a calculated one from the Alexandria database", "before_relaxation": {"space_group": "P6_3/mmc", "cell": {"a": 2.67, "c": 4.35}, "sites": [["Cr", "2c", "1/3", "2/3", 0.25], ["H", "2a", 0, 0, 0]]}}, "values": {"volume_Å3_per_atom": 8.96, "density_g_per_cm3": 4.91, "formation_energy_eV_per_atom": 0.107, "band_gap_eV": 0.0, "magnetic_order": "antiferromagnetic", "net_spin_moment_μB_per_formula_unit": 0.0, "largest_atomic_spin_moment_μB": 3.05}, "notes_on_the_results": {"notes": ["Relaxed CrH: space group P6_3/mmc, 4 atoms in the primitive cell, 8.96 Å³ per atom, 4.91 g/cm³", "Neighbours: Cr has 6 H at 2.08 Å and 12 Cr (6 at 2.92 and 6 at 2.95 Å) [distorted CrH₆ trigonal prism]. H has 6 Cr at 2.08 Å.", "Formation energy: 0.107 eV per atom, from antiferromagnetic bcc Cr (space group Im-3m) and H₂ molecules.", "Magnetism: antiferromagnetic, with no net moment. Spins are opposed in 2/3 of the Cr–Cr pairs at 2.92 Å and in 2/3 at 2.95 Å. The spins form alternating (110) layers, 1.5 Å apart. The moments within atomic spheres, whose radii are about 0.4 of each atom's shortest bond and so grow with it, are Cr ±3.05 μB. r²SCAN searched the magnetic orders from 22 collinear starts, and its best with opposed spins was then relaxed in B3LYP, as were parallel spins. In B3LYP it lies 580 meV per Cr below them, give or take 40 on these k-meshes. In r²SCAN itself, the best order with opposed spins lies 186 meV per Cr below parallel spins.", "This state strains the crystal by up to 0.8% and shifts atoms by up to 0.05 Å, which is averaged out in the structure above. Before that averaging, Cr has 6 H (2 at 2.05 and 4 at 2.09 Å).", "r²SCAN had relaxed the crystal to 7.78 Å³ per atom.", "Band gap (B3LYP): none, so it is a metal."]}, "run_times": {"this_calculation": ["r²SCAN single point, 24 runs: from 3 s (4 atoms, 486 k-points, spin-polarised) to 13 s (8 atoms, 160 k-points, spin-polarised) on 4 vCPUs, summing to 1.9 min.", "r²SCAN single point, 10 runs (spin-polarised): from 3 s (8 atoms, 784 k-points, light settings) to 21 s (8 atoms, 1,176 k-points) on 16 vCPUs, summing to 93 s.", "r²SCAN relaxation (4 atoms, 1,764 k-points, 6 steps): 4 s on 4 vCPUs (AMD EPYC).", "r²SCAN relaxation, 6 runs: from 4 s (8 atoms, 600 k-points, spin-polarised, 4 steps) to 29 s (8 atoms, 768 k-points, spin-polarised, 14 steps) on 16 vCPUs, summing to 82 s.", "r²SCAN single point (16 atoms, 384 k-points, spin-polarised, light settings): 33 s on 16 vCPUs (AMD EPYC).", "B3LYP single point, 5 runs (8 atoms, 504 k-points, spin-polarised): 4.0 to 15 min each on 16 vCPUs (AMD EPYC), summing to 35 min.", "PBEsol+U single point, 4 runs (8 atoms, 54 k-points, spin-polarised): 3 s each on 4 vCPUs (AMD EPYC), summing to 12 s.", "PBEsol+U search for the lowest filling of the orbitals, 2 runs (8 atoms, 54 k-points, spin-polarised, light settings): 3 s each on 4 vCPUs (AMD EPYC).", "B3LYP relaxation, 4 runs (8 atoms, spin-polarised): from 3.0 min (160 k-points, 4 steps) to 25 min (504 k-points, 6 steps) on 16 vCPUs (AMD EPYC), summing to 57 min.", "Together these used 26 vCPU-hours."]}}